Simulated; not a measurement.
{"formula": "Na3NpO4(OH)2", "space_group": "Fdd2", "property": "relaxed structure and formation energy", "method": {"name": "r²SCAN", "program": "dft", "known_error": "On compounds of Pa to Cm in our tests, with or without rVV10, it missed over 50 measured formation enthalpies by 0.07 to 0.08 eV per atom and 147 volumes by 2.2% on average."}, "notes": ["The values with spin–orbit coupling rest on a further run, with no atom moved. All the others leave it out. With Pa to Cm we haven't tested the coupling's effect on the formation energy against measurement, and it can differ much between functionals and between programs.", "The hull is built from a list of measured and predicted phases of these elements, in the same method. Most of those were relaxed by a learned potential and then loosely by DFT, which in a few left the potential's cell as it was.", "In our tests the cohesive energies of Th to Cm missed by up to 1 eV per atom.", "A label such as Na1 counts that element's sites, in the structure's order.", "The formation energy is relative to bcc Na, α-Np, O₂ molecules and H₂ molecules.", "Neptunium has no stable isotope, so this crystal is radioactive.", "Where empty 5f levels set the gap, that in r²SCAN can be far narrower than a hybrid functional's, and we haven't tested it against measurement.", "With spin–orbit coupling a gap in r²SCAN is usually too narrow, so it needn't be nearer the real one than the gap without."], "values": {"formation_energy_eV_per_atom": -2.06, "energy_above_hull_meV_per_atom": 5, "cohesive_energy_eV_per_atom": 4.5, "band_gap_eV": 1.72, "gap_is_direct": false, "least_direct_gap_eV": 1.73, "density_g_per_cm3": 4.42, "volume_Å3_per_atom": 12.65, "magnetic_order": "none", "formation_energy_with_spin_orbit_eV_per_atom": -2.088, "band_gap_with_spin_orbit_eV": 1.36, "least_direct_gap_with_spin_orbit_eV": 1.37, "dimensions_of_bonding": 3, "is_polar": true, "nearest_neighbours_Å": {"O–H": 0.97, "Np–O": 1.9, "Na–O": 2.27}, "neighbours": {"Na1": "6 O (2 at 2.38, 2 at 2.39 and 2 at 2.46 Å)", "Na2": "4 O at 2.27 to 2.34 Å [NaO₄, with angles of 90 to 130°; 1 more O at 3.08 Å]", "Np": "6 O (4 at 1.90 and 2 at 2.31 Å) [NpO₆ octahedron, uneven bonds, angles 87 to 93°]", "O1": "1 H at 0.97 Å, 2 Na at 2.28 and 2.39 Å and 1 Np at 2.31 Å", "O2": "1 Np at 1.90 Å and 3 Na (1 at 2.27, 1 at 2.30 and 1 at 2.38 Å)", "O3": "1 Np at 1.90 Å and 2 Na at 2.34 and 2.46 Å", "H": "1 O at 0.97 Å, facing 1 O at 2.04 Å (O–H···O 173°)"}, "shortest_distances_of_other_pairs_Å": {"Na–Na": 3.25, "Na–Np": 3.41}, "lowest_mixture_of_other_formulas": [{"formula": "Na2NpO4", "space_group": "Pbam", "share_of_atoms": 0.432, "formation_energy_eV_per_atom": -2.678, "structure_is_by_analogy": true}, {"formula": "NaOH·4H2O", "space_group": "C2", "share_of_atoms": 0.278, "formation_energy_eV_per_atom": -1.146, "structure_is_from": "the Materials Project"}, {"formula": "Na5NpO6", "space_group": "C2/m", "share_of_atoms": 0.259, "formation_energy_eV_per_atom": -2.271, "structure_is_from": "the Materials Project"}, {"formula": "O2", "space_group": "C2/m", "share_of_atoms": 0.031, "formation_energy_eV_per_atom": -0.028, "structure_is_from": "the Materials Project"}], "energy_above_that_mixture_meV_per_atom": 5}, "measured": ["Measured at 100 K: a = 5.953 Å, b = 20.079 Å and c = 10.206 Å (Grigoriev and Krot, Acta Crystallographica E, 2007; COD 2215262). The relaxed volume is 0.4% smaller. In the measured cell, the relaxed fractional coordinates put every atom but H within 0.02 Å of its measured place, and every H within 0.20 Å. A measured place of H is often rough, above all where it was found with X-rays, which hardly see H and put it too near the atom that it is bonded to.", "Measured: volume 12.71 Å³/atom (100 K, diffraction)."], "structure": {"cell": {"a": 5.927, "b": 20.072, "c": 10.211}, "sites": [["Na", "8a", 0, 0, 0], ["Na", "16b", 0.0042, 0.0911, 0.3422], ["Np", "8a", 0, 0, 0.6656], ["O", "16b", 0.0579, 0.3205, 0.402], ["O", "16b", 0.1054, 0.3027, 0.7851], ["O", "16b", 0.1094, 0.3022, 0.0482], ["H", "16b", 0.0065, 0.3624, 0.3651]], "relaxed_in": "r²SCAN", "before_relaxation": {"source": "a measured one from the Crystallography Open Database", "space_group": "Fdd2", "cell": {"a": 5.953, "b": 20.079, "c": 10.206}, "sites": [["Na", "8a", 0, 0, 0], ["Na", "16b", 0.0044, 0.0906, 0.3398], ["Np", "8a", 0, 0, 0.6634], ["O", "16b", 0.0571, 0.3204, 0.4011], ["O", "16b", 0.1062, 0.3025, 0.7831], ["O", "16b", 0.1091, 0.3015, 0.0459], ["H", "16b", 0.027, 0.3545, 0.3643]]}}, "notes_on_the_results": {"notes": ["DFT reaches this structure both by itself and after a learned potential has taken the relaxation's first steps. No distortion of lower symmetry was looked for, except any that an order of spins or orbitals brings, so the crystal may be unstable against one.", "Through its 6 O, Na1 shares edges with 3 Np, and corners with 8 Na (Na–O–Na 101 to 115°). Through its 4 O, Na2 shares corners with 6 Na (Na–O–Na 91 to 115°) and 4 Np. Through its 6 O, Np shares edges with 3 Na, and corners with 8 Na.", "Another structure of this formula, one from the Materials Project in space group Fdd2 too but with its atoms arranged differently, lies 46 meV per atom above the crystal.", "The relaxed crystal is itself among the listed phases, one from the Materials Project, and the Materials Project or the COD lists a sample in its space group.", "No moments survive from a start with parallel spins.", "The band gap is indirect, from a point near k = (0, 0.89, 0) to the zone-boundary point k = (0, 0, 1). The least direct gap lies at a point near k = (0, 0.89, 0). Here k is in the reciprocal axes of the conventional cell."]}, "run_times": {"relaxation_and_ground_state": ["The learned potential PET-OMat, first guess at the structure, which DFT may not use (24 atoms): 12 s on 4 vCPUs (AMD EPYC).", "r²SCAN single point, 3 runs (24 atoms): from 23 s (20 k-points) to 1.7 min (32 k-points, spin-polarised) on 4 vCPUs (AMD EPYC), summing to 3.7 min.", "r²SCAN single point, 3 runs (24 atoms): from 14 s (135 k-points) to 53 s (32 k-points, spin-polarised) on 16 vCPUs (AMD EPYC), summing to 1.9 min.", "r²SCAN relaxation (24 atoms, 32 k-points, 8 steps): 48 s on 16 vCPUs (AMD EPYC).", "r²SCAN relaxation (24 atoms, 20 k-points, 7 steps): 2.4 min on 4 vCPUs (AMD EPYC).", "r²SCAN single point with band energies, 2 runs (24 atoms, 32 k-points): 14 s (bands at 32 k-points) and 22 s (bands at 65 k-points) on 16 vCPUs (AMD EPYC).", "r²SCAN single point with band energies (24 atoms, 32 k-points, bands at 7 k-points): 38 s on 4 vCPUs (AMD EPYC).", "r²SCAN+SOC single point with band energies, 2 runs (24 atoms, 20 k-points): 74 s (bands at 13 k-points) and 8.6 min (with a search for the band edges over many further k-points) on 16 vCPUs.", "Together these used 4.0 vCPU-hours."]}}